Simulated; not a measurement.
{"formula": "WNiP2", "space_group": "P6_3/mmc", "property": "Seebeck coefficient against doping and temperature", "of": {"carriers": "holes"}, "method": {"name": "Boltzmann equation at a constant relaxation time, on HSE06's bands with spin–orbit coupling, as our own script fitted them to its levels and r²SCAN's", "program": "The DFT code and BoltzTraP2 26.3.1", "known_error": "In our tests on five undoped semimetals at 300 K, it had the wrong sign in two, and missed the measured coefficients by 8 to 79 μV/K, while it gave another, Fe₂VAl, a false gap of about 1 eV. In later tests with the DFT code on ScAs and WSi₂, whose bands overlap by over 1 eV, it had the right signs, and missed their small coefficients by up to 7 μV/K. Our only test on a doped crystal whose bands overlap by over 0.1 eV in r²SCAN was Cu₃SbSe₄, which is really a semiconductor, and there it missed measured coefficients by up to 370 μV/K. Our checks add no k-points between the lines that a note describes, so a value can occasionally be off by several times what they show, above all where many bands cross near an edge, as in a supercell."}, "notes": ["Each mass is that of one parabolic band with as many holes and the same conductivity or Seebeck coefficient. Those are of the holes alone, and count the undoped crystal's own among them.", "The values without an axis are for grains of all orientations side by side.", "While one sign of carrier conducts, the coefficient depends on how the relaxation time changes with energy, and not on its length. The second set of values has scattering in proportion to the density of states, which in doped crystals missed measurements by more, nearly always falling short, and sometimes had the wrong sign. Among undoped semimetals it had the measured sign in CoSi, NbP, NbAs, TaAs and ScAs, but on r²SCAN's bands not in Fe₂VAl.", "Doping only moves the Fermi level in the static crystal's bands, which is crude at 10²¹ per cm³. Phonon drag and polarons are left out, and whether the crystal can be so doped or so heated isn't calculated."], "caution": "Some of these results are doubtful; see the notes after them.", "values": {"net_doping_per_cm3": [1e+18, 1e+19, 1e+20, 1e+21], "seebeck_coefficient_microvolt_per_K": {"300 K": [-2, -3, -3, -4], "600 K": [-6, -5, -5, -4], "900 K": [-8, -8, -7, -2]}, "seebeck_coefficient_with_scattering_by_density_of_states_microvolt_per_K": {"300 K": [4, 4, 4, 6], "600 K": [7, 8, 8, 12], "900 K": [10, 10, 10, 13]}, "seebeck_coefficient_by_axis_microvolt_per_K": {"a": {"300 K": [-10, -10, -10, -11], "600 K": [-19, -19, -19, -18], "900 K": [-26, -26, -26, -21]}, "c": {"300 K": [9, 9, 9, 6], "600 K": [17, 17, 17, 15], "900 K": [23, 23, 23, 24]}}, "conductivity_over_relaxation_time_1e18_per_ohm_m_s": {"300 K": [220, 220, 220, 210], "600 K": [220, 220, 220, 210], "900 K": [220, 220, 220, 220]}, "conductivity_over_relaxation_time_by_axis_1e18_per_ohm_m_s": {"a": {"300 K": [210, 210, 210, 190], "600 K": [210, 210, 200, 190], "900 K": [210, 210, 210, 190]}, "c": {"300 K": [250, 250, 250, 270], "600 K": [250, 250, 250, 270], "900 K": [250, 250, 250, 270]}}, "undoped_seebeck_coefficient_microvolt_per_K": {"300 K": -2, "600 K": -6, "900 K": -8}, "undoped_seebeck_coefficient_with_scattering_by_density_of_states_microvolt_per_K": {"300 K": 4, "600 K": 7, "900 K": 10}, "undoped_seebeck_coefficient_by_axis_microvolt_per_K": {"a": {"300 K": -10, "600 K": -19, "900 K": -26}, "c": {"300 K": 9, "600 K": 17, "900 K": 23}}, "undoped_conductivity_over_relaxation_time_1e18_per_ohm_m_s": {"300 K": 220, "600 K": 220, "900 K": 220}, "undoped_conductivity_over_relaxation_time_by_axis_1e18_per_ohm_m_s": {"a": {"300 K": 210, "600 K": 210, "900 K": 210}, "c": {"300 K": 250, "600 K": 250, "900 K": 250}}, "undoped_carriers_of_each_sign_per_cm3": {"300 K": 1.3e+21, "600 K": 1.4e+21, "900 K": 1.5e+21}, "fermi_level_below_the_valence_band_top_eV": {"300 K": [0.76, 0.76, 0.76, 0.83], "600 K": [0.76, 0.76, 0.77, 0.84], "900 K": [0.76, 0.76, 0.77, 0.84]}, "conductivity_mass_in_electron_masses": {"300 K": [0.36, 0.36, 0.36, 0.37], "600 K": [0.36, 0.36, 0.36, 0.38], "900 K": [0.37, 0.37, 0.37, 0.39]}, "seebeck_mass_in_electron_masses": {"300 K": [1.0, 1.0, 1.0, 0.98], "600 K": [1.0, 1.0, 1.0, 0.99], "900 K": [0.99, 0.99, 1.0, 1.0]}, "overlap_of_these_bands_eV": 1.09}, "structure": {"cell": {"a": 3.331, "c": 11.174}, "sites": [["W", "2b", 0, 0, 0.25], ["Ni", "2a", 0, 0, 0], ["P", "4f", "1/3", "2/3", 0.1127]], "relaxed_in": "r²SCAN", "starting_structure": "a calculated one from the Materials Project"}, "ground_state": {"method": "r²SCAN", "program": "dft", "energy_above_hull_meV_per_atom": 0, "magnetic_order": "none"}, "notes_on_the_results": {"notes": ["The bands are r²SCAN's, corrected by a fit to HSE06's own levels at 62 k-points. Near the edges the fit misses a point that is left out of it by about 12 meV, on average.", "The bands have an overlap of 1.09 eV, against an overlap of 1.08 eV in r²SCAN with spin–orbit coupling. A narrow gap or an overlap can change much with the method, and these results with it. HSE06 was made self-consistent on a thin k-mesh, which can widen a narrow gap by about 0.05 eV.", "Within 0.3 eV of their top, the valence bands have maxima at Γ (one valley).", "The sums count the calculated bands' states within 1.2 eV of the band edges, with BoltzTraP2's limit on the Fermi function's argument (fd._FD_XMAX) set to 60. For the second set, our script finds the mean squared velocity at each energy in bins of 0.005 meV, on up to eight randomly shifted k-meshes.", "BoltzTraP2 interpolated the bands from 3,401 k-points that symmetry leaves distinct, and misses further points in and around the overlap by about 1 meV. The crystal's lattice planes lie up to 11.2 Å apart, so each k-point near a band edge was put on a line of 16 across the zone, at right angles to those planes. As a check, the sums were repeated with lines of half as many, and with a Fourier series that is smoother from one line to the next, and on a coarser mesh of the interpolated bands, each time with other random shifts. That changes the given tables of Seebeck coefficients and conductivities by 2% or less, with a coefficient's size taken as at least 86 μV/K and at most 500.", "If the real crystal has a gap, even HSE06 may leave it too narrow or closed, since the structure was relaxed without one, which can move the bonds that set it.", "The undoped crystal's own electrons and holes change the coefficient by 10 μV/K or more up to 10²¹ per cm³ at 300 K, up to 10²¹ at 600 K and up to 10²¹ at 900 K, and the second set's often at heavier doping and lower temperature too. Those values, of which some even have their sign reversed, hang on the overlap, and on giving electrons and holes the same relaxation time.", "The undoped values hang on the overlap, and the coefficient above all on the assumption that electrons and holes have the same relaxation time. At 300, 600 and 900 K the two sets disagree even in its sign, so the bands alone don't settle it.", "No doping that was calculated gives the coefficient the carriers' own sign, so they have no power factor.", "The remaining notes are on the crystal's structure and ground state.", "Learned potentials relaxed some other structures of this formula and put them higher, and DFT didn't calculate them, so one may still be lower."]}, "run_times": {"this_property": ["r²SCAN+SOC single point with band energies, 29 runs (8 atoms, 588 k-points): from 10 s (bands at 10 k-points) to 69 s (bands at 155 k-points) on 16 vCPUs, summing to 12 min.", "Gaussian-process model of a hybrid's correction to the bands, 4 runs: 1 to 2 s each on 4 vCPUs, summing to 7 s.", "HSE06+SOC single point with band energies, 3 runs (8 atoms, 50 k-points, light settings): from 4.8 min (bands at 16 k-points) to 6.3 min (bands at 20 k-points) on 16 vCPUs (AMD EPYC), summing to 16 min.", "BoltzTraP2, band interpolation and Boltzmann transport, 3 runs (8 atoms, 8 bands): from 5.8 min to 9.1 min (both of those: 3,401 irreducible k-points) on 16 vCPUs, summing to 21 min.", "BoltzTraP2, band interpolation and Boltzmann transport (8 atoms, 8 bands, 3,401 irreducible k-points): 4.1 min on 4 vCPUs (AMD EPYC).", "BoltzTraP2, band interpolation and search for valleys (8 atoms, 8 bands, 775 irreducible k-points): 70 s on 4 vCPUs (AMD EPYC).", "Together these used 13 vCPU-hours."]}}